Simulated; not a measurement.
{"formula": "Eu2RhCuIn4", "space_group": "Amm2", "property": "relaxed structure and formation energy", "method": {"name": "r²SCAN", "program": "dft", "known_error": "On alloys and other crystals with few anions or none in our tests, it missed measured formation enthalpies by 0.05 eV per atom and volumes by 1.5% on average. Its competing phases and elements may have used any of our builds. Put on one zero, their energies agreed within 0.13 meV per atom in nine of ten, but about one magnetic run in fifty ended in another state."}, "notes": ["A learned potential took the relaxation's first steps, and DFT finished it. No distortion of lower symmetry was looked for, except any that an order of spins or orbitals brings, so the crystal may be unstable against one.", "The hull is built from a list of measured and predicted phases of these elements, in the same method. Most of those were relaxed by a learned potential and then loosely by DFT, which in a few left the potential's cell as it was.", "In our tests the cohesive energies of 22 transition metals missed by 0.4 eV per atom on average, and a compound carries its elements' errors in proportion.", "The states at the Fermi level are averaged over about 0.1 eV.", "A label such as Eu1 counts that element's sites, in the structure's order.", "Our list of phases has no other structure of this formula, so none was compared.", "r²SCAN puts Eu's filled 4f levels too high, which narrows the gap of a compound of divalent Eu or closes it, and its volume can be 5% too small.", "r²SCAN can choose the wrong magnetic order in a metal."], "values": {"formation_energy_eV_per_atom": -0.54, "energy_above_hull_meV_per_atom": 31, "cohesive_energy_eV_per_atom": 3.45, "band_gap_eV": 0.0, "states_at_fermi_level_per_eV_per_atom": 0.66, "unenhanced_sommerfeld_coefficient_mJ_per_K2_per_mol_of_atoms": 1.56, "density_g_per_cm3": 8.41, "volume_Å3_per_atom": 22.94, "magnetic_order": "ferromagnetic", "kind_of_order_is_decided_in_this_method": true, "net_moment_μB_per_formula_unit": 14.16, "dimensions_of_bonding": 3, "is_polar": true, "nearest_neighbours_Å": {"Cu–In": 2.7, "Rh–In": 2.77, "Eu–Rh": 2.94, "Eu–Cu": 3.03}, "neighbours": {"Eu1": "3 Rh (1 at 2.94 and 2 at 3.27 Å) and 10 In (4 at 3.37, 2 at 3.44 and 4 at 3.53 Å)", "Eu2": "3 Cu (1 at 3.03 and 2 at 3.21 Å) and 10 In (4 at 3.35, 2 at 3.43 and 4 at 3.52 Å)", "Rh": "6 In (2 at 2.77 and 4 at 2.79 Å) and 3 Eu (1 at 2.94 and 2 at 3.27 Å)", "Cu": "6 In (2 at 2.70 and 4 at 2.80 Å) and 3 Eu (1 at 3.03 and 2 at 3.21 Å)", "In1": "1 Cu at 2.70 Å, 2 Rh at 2.79 Å, 4 In (1 at 3.06, 2 at 3.20 and 1 at 3.29 Å) and 5 Eu (2 at 3.35, 1 at 3.44 and 2 at 3.53 Å)", "In2": "1 Rh at 2.77 Å, 2 Cu at 2.80 Å, 4 In (1 at 3.01, 2 at 3.20 and 1 at 3.29 Å) and 5 Eu (2 at 3.37, 1 at 3.43 and 2 at 3.52 Å)"}, "lowest_mixture_of_other_formulas": [{"formula": "EuRhIn2", "space_group": "Cmcm", "share_of_atoms": 0.5, "formation_energy_eV_per_atom": -0.657, "structure_is_from": "the Materials Project"}, {"formula": "EuIn2", "space_group": "P6_3/mmc", "share_of_atoms": 0.375, "formation_energy_eV_per_atom": -0.647, "structure_is_from": "the Materials Project"}, {"formula": "Cu", "share_of_atoms": 0.125}], "energy_above_that_mixture_meV_per_atom": 31}, "structure": {"cell": {"a": 7.706, "b": 4.461, "c": 10.679}, "sites": [["Eu", "2a", 0, 0, 0], ["Eu", "2b", 0.5, 0, 0.1247], ["Rh", "2a", 0, 0, 0.2758], ["Cu", "2b", 0.5, 0, 0.8414], ["In", "4c", 0.1987, 0, 0.7117], ["In", "4c", 0.3047, 0, 0.4129]], "relaxed_in": "r²SCAN", "before_relaxation": {"source": "a calculated one from the Open Quantum Materials Database", "space_group": "Amm2", "cell": {"a": 7.868, "b": 4.487, "c": 10.39}, "sites": [["Eu", "2a", 0, 0, 0], ["Eu", "2b", 0.5, 0, 0.1285], ["Rh", "2a", 0, 0, 0.2773], ["Cu", "2b", 0.5, 0, 0.8419], ["In", "4c", 0.198, 0, 0.7112], ["In", "4c", 0.3037, 0, 0.4167]]}}, "notes_on_the_results": {"notes": ["The formation energy is relative to distorted bcc Eu (antiferromagnetic in r²SCAN), fcc Rh, fcc Cu and tetragonal In."]}, "run_times": {"relaxation_and_ground_state": ["The learned potential PET-OMat, first guess at the structure, which DFT may not use (8 atoms): 6 s on 4 vCPUs (Intel Xeon).", "r²SCAN single point, 4 runs (8 atoms, spin-polarised): from 25 s (75 k-points) to 40 s (256 k-points, light settings) on 4 vCPUs (Intel Xeon), summing to 2.3 min.", "r²SCAN single point, 14 runs (spin-polarised): from 26 s to 3.1 min (both of those: 16 atoms, 96 k-points, light settings) on 16 vCPUs (Intel Xeon), summing to 15 min.", "r²SCAN relaxation, 4 runs (spin-polarised): from 35 s (8 atoms, 540 k-points, 4 steps) to 4.0 min (32 atoms, 144 k-points, 4 steps) on 16 vCPUs (Intel Xeon), summing to 7.3 min.", "r²SCAN single point with band energies (8 atoms, 576 k-points, bands at 217 k-points, spin-polarised): 44 s on 16 vCPUs (Intel Xeon).", "Together these used 6.4 vCPU-hours."]}}